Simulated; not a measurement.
{"formula": "La3InO6", "space_group": "Cmc2_1", "property": "point defect", "of": {"defect": "La on In's site"}, "method": {"name": "r²SCAN supercell at one k-point, searched from several starting structures in PBEsol, relaxed in VASP, given its energies by single points in our DFT code, corrected for its size, and set against HSE06's band edges", "program": "VASP 6.6.1 for the supercells' structures, with our DFT code for their energies, our DFT code for the band edges and the permittivity, and pydefect 0.10.1 for the correction", "known_error": "This sort of defect wasn't checked systematically, but donors' levels deeper than 0.1 eV were 0.4 eV from measured ones on average, and anion vacancies' 0.6 eV, and localised holes were up to 0.8 eV too deep; formation energies were 0.5 eV off for Schottky and Frenkel pairs, nearly all in halides, and a like calculation of neutral oxygen vacancies was 0.8 eV off. All those tests but the oxygen vacancies' had VASP's energies for the supercells, and not our DFT code's. The cells weren't relaxed again in our DFT code, which would usually change the energies only slightly. A capture's relaxation and emission peak are more sensitive to that."}, "notes": ["Charges from +2 to −2 were calculated, in a supercell of 60 atoms whose images lie 9.6 Å apart. There, at one mean-value k-point, away from Γ, VASP relaxed 19 defect structures with PBEsol, and then, with r²SCAN, the best at each charge that the defect held. A relaxation stops, often at its first step in the second functional, once it is predicted to gain under 4 meV more in the first or 8 meV in the second, and that gain is counted. One that runs out of steps may have up to 50 meV left. The size correction (after Kumagai and Oba) uses a static permittivity of 17.3 to 18.4 by axis.", "The remaining notes are on the crystal's structure and ground state.", "The gap in r²SCAN is typically 20 to 30% too narrow, by our tests."], "caution": "Some of these results are doubtful; see the notes after them.", "values": {"host_band_gap_eV": 4.28, "stable_charges": [1, 0, -2], "further_charges_may_be_stable": true, "transition_levels": [{"charges": "+1/0", "above_valence_band_eV": 0.89, "below_conduction_band_eV": 3.39, "kind": "hole localised at the defect"}, {"charges": "0/-2", "above_valence_band_eV": 3.73, "below_conduction_band_eV": 0.55}], "formation_energy_with_fermi_level_at_valence_band_top_eV": {"+2": null, "+1": -0.19, "0": 0.7, "-1": 4.84, "-2": 8.17}, "formation_energy_with_fermi_level_in_mid_gap_eV": 0.7, "growth_for_these_energies": {"favours_the_defect": "most", "chemical_potentials_from_elements_at_0_K_eV": {"La": -4.42, "In": 0.0}, "in_equilibrium_with": ["the phases into which the crystal would decompose, in its place", "solid La₂O₃ from the Materials Project", "solid LaInO₃ from the Materials Project"]}, "unpaired_electrons": {"+1": 1, "0": 0, "-2": 0}, "capture_of_a_carrier": {"charge_before": -2, "captures": "hole", "zero_phonon_line_eV": 3.33, "relaxation_energy_eV": 1.11, "mean_phonon_energy_meV": 36, "huang_rhys_factor": null, "classical_barrier_to_nonradiative_capture_eV": 1.1, "emission_peak_if_radiative_eV": 2.21, "emission_width_at_300_K_eV": 0.61}}, "structure": {"cell": {"a": 9.466, "b": 11.902, "c": 5.842}, "sites": [["La", "4a", 0, 0.1034, 0], ["La", "8b", 0.1958, 0.3934, 0.0432], ["In", "4a", 0, 0.314, 0.5678], ["O", "4a", 0, 0.2823, 0.2256], ["O", "4a", 0, 0.4681, 0.734], ["O", "8b", 0.1594, 0.0135, 0.2732], ["O", "8b", 0.1595, 0.2365, 0.7569]], "relaxed_in": "r²SCAN", "starting_structure": "a calculated one from the Alexandria database"}, "ground_state": {"method": "r²SCAN", "program": "our DFT code", "energy_above_hull_meV_per_atom": 29, "magnetic_order": "none"}, "notes_on_the_results": {"notes": ["Aligned by the mean electrostatic potential, HSE06's valence-band top lies 0.68 eV below r²SCAN's, and its conduction-band bottom 0.30 eV above r²SCAN's, whose gap is 3.30 eV with the supercell's settings. Unless it is said below, a deep level stays put while those edges move, so its depth changes by that edge's shift.", "The formation energies and levels are from single points in our DFT code with r²SCAN, at the same k-point, on the structures that VASP relaxed: the perfect cell's and the defect's at charges of +2, +1, 0, −1 and −2, and also as the trapped hole distorts it. The elements' energies are our DFT code's too, as the chemical potentials are. The structures, the spins, the orbitals that decide which states count and the relaxation that follows a capture are VASP's. So are r²SCAN's own gap and band edges above, and the energy by which the perfect crystal traps a carrier, which therefore compares only roughly with the energies here.", "At the level (+1/0) the hole is localised on a pair of O that were 2.89 Å apart. Its energy is taken from the orbital that it empties, in the distorted cell with that orbital filled, since r²SCAN would spread it out, and moves with the valence-band top from r²SCAN to HSE06. The level (0/−2) takes more than one electron at once (negative U), and there the charge −1 lies 0.40 eV higher.", "At a charge of 0, it has 4 O at 2.26 to 2.30 Å, where In had 4 O at 2.03 to 2.09 Å. At a charge of −2, it has 5 O at 2.27 to 2.60 Å, where In had 4 O at 2.03 to 2.09 Å, and lies 0.4 Å off the site, and 2 O atoms have moved 0.7 to 0.9 Å off their sites. At a charge of +1 the defect has the localised hole. It is shared by two O, which close from 2.89 to 2.41 Å and hold 42% and 38% of its orbital.", "At a charge of +2 it or the atoms near it can rearrange, but the best such structure that was found didn't come out stable: it has 5 O at 2.24 to 2.45 Å, where In had 4 O at 2.03 to 2.09 Å, and one O atom has moved 1.2 Å towards the defect's site, and two O have formed a bond of 1.52 Å.", "These energies put the crystal 29 meV per atom above its competing phases of other formulas, which is within the functional's error, so it is taken as level with them, which narrows the chemical potentials' range or fixes them.", "At a charge of −2 the defect can capture a hole from the valence-band top, which frees 3.33 eV. The atoms then move, by 8.3 amu^½ Å in mass-weighted distance, and give 1.11 eV to phonons, so the emission peaks at 2.21 eV. Of that relaxation, 0.14 eV is the correction for the cell's size, mostly for the ions' polarisation beyond it. The motion and its forces are only those within the cell. By the forces that set off that motion, the phonons' mean energy is 36 meV, and so the Huang–Rhys factor is 31. That makes the band 0.47 eV wide at half its height in the cold, and 0.61 eV at 300 K. The two states' parabolas cross 1.1 eV up, which is the classical barrier to capture without light. Any error in HSE06's gap passes into these energies. This capture is at the level (−1/−2), 3.33 eV above the valence-band top and 0.95 eV below the conduction-band bottom. That isn't among the levels above, since the state at a charge of −1 misses being stable by 0.40 eV where it comes nearest. In that state, with one unpaired electron and 51% of the atoms' spin on one In and one O, it has 5 O at 2.27 to 2.66 Å, where In had 4 O at 2.03 to 2.09 Å, and lies 0.3 Å off the site. Stiff modes rule the phonons' mean energy, and far softer ones the atoms' motion, so that Huang–Rhys factor can't be trusted. The hole is taken from its band's edge, though by this method it first traps itself in this crystal, by 0.50 eV, which would lower the zero-phonon line by as much. In our tests in GaN, this method's emission peaks were 0.15 to 0.9 eV too low.", "At a charge of −2 at least one starting structure didn't settle, or rearranged the whole cell, and is left out. Where La has a partly filled d or f shell, its levels are less sure, since r²SCAN misplaces such a shell. At a charge of +2 a state with two unpaired electrons lay lowest in PBEsol, but had some of its charge in a band. So the one that was kept, with no unpaired electrons, may be an excited state, and that charge more stable than it seems.", "By this method a hole also traps itself in the perfect crystal, by 0.50 eV, so no more than the rest of its depth binds it to the defect.", "O₂ is taken as no richer than at 1000 K and 1 bar, and all else is at 0 K. With the Fermi level near enough to the valence-band top, or less than 0.19 eV below the conduction-band bottom, its energy is below zero, so it would form until it had pushed the Fermi level back.", "By this method, but for the move of the conduction-band bottom to HSE06's, the last electron at a charge of −2 is bound hardly more deeply, if at all, than one that traps itself in the perfect crystal, which gains perhaps 0.26 eV with its self-interaction avoided. So it may belong or pass to the host, and that charge may not be stable. Each charge's spin was chosen at a k-point that splits degenerate levels, and in PBEsol unless another came close there, so a higher one may be the true one. An electron that might trap itself beside it wasn't sought. This La has its usual valence at a charge of 0, so at −2 the last electrons may be trapped on the host's atoms beside it. Only the nearest neighbours are listed, so longer bonds may be left out. HSE06 often makes so wide a gap too narrow, by a few tenths of an eV or, in the widest, by over 2 eV, so levels may lie further from one edge or both than is given, and one just inside the true gap may be missed. The edges' error also passes into the formation energies of charged states, and of those with a shallow or localised carrier.", "With two or more holes, this defect may have a lower structure than the search found, since the atoms around it can then bond or move in more ways than were tried. So the values that this is likeliest to change aren't given, and the others are for the structures that were found."]}, "run_times": {"this_property": ["Our DFT code, r²SCAN single point, 8 runs: from 20 s (20 atoms, 32 k-points) to 68 s (60 atoms, 1 k-point, spin-polarised, charged cell) on 4 vCPUs (Intel Xeon), summing to 5.3 min.", "Our DFT code, HSE06 single point with band energies (20 atoms, 16 k-points, bands at 2 k-points): 47 s on 16 vCPUs (AMD EPYC 9R45).", "Our DFT code, r²SCAN single point with band energies, 2 runs (20 atoms, 54 k-points): 40 s (bands at 13 k-points) and 64 s (bands at 4 k-points) on 4 vCPUs.", "Our DFT code, r²SCAN DFPT Γ-point phonons, permittivity and Born charges with their ground state (20 atoms, 32 k-points, further k-points of its own for the field's response): 1.7 min on 16 vCPUs (AMD EPYC).", "pydefect, finite-size charge corrections, 29 runs: 2 to 6 s each on 4 vCPUs, summing to 92 s.", "Its runs, timed or not, include those on the perfect crystal, and any on an element, but not those behind its hull of competing phases."]}}